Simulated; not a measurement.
{"formula": "MgTe", "space_group": "Pmmn", "property": "band gap", "method": {"name": "HSE06, without phonons or spin–orbit coupling, but for the values that name the coupling", "program": "dft", "known_error": "In our tests on 150 semiconductors to which it gave 1 to 4 eV, HSE06 missed the measured gap by 0.3 eV on average, and was up to about 1 eV too narrow in ionic ones."}, "notes": ["The change that spin–orbit coupling makes to the gap is from HSE06 made self-consistent with it.", "In our tests on 16 gaps under 4 eV, HSE06 with the coupling was 0.2 eV narrower than measured on average, and it can be 1 eV narrower in an ionic crystal."], "caution": "The crystal's structure or ground state is in some doubt; see the notes after the results.", "values": {"band_gap_eV": 3.24, "gap_type": "direct", "valence_top_at": "Γ", "conduction_bottom_at": "Γ", "least_direct_gap_eV": 3.24, "band_gap_with_spin_orbit_eV": 3.01, "least_direct_gap_with_spin_orbit_eV": 3.01}, "measured": ["Measured on MgTe (phase not stated): band gap 3.49 eV.", "Measured on MgTe (F-43m): band gap 3.5 eV (quoted in the Experimental column of Table 1).", "Measured on MgTe (F-43m): band gap 3.6 eV.", "Measured on MgTe (zincblende, F-43m): band gap 3.4 eV (direct, low temperature)."], "structure": {"origin_choice": 2, "cell": {"a": 4.537, "b": 14.079, "c": 6.589}, "sites": [["Mg", "2a", 0.25, 0.25, 0.0565], ["Mg", "4e", 0.25, 0.5986, 0.4511], ["Te", "2b", 0.25, 0.75, 0.1831], ["Te", "4e", 0.25, 0.0892, 0.3012]], "relaxed_in": "r²SCAN+rVV10", "starting_structure": "a calculated one from the Alexandria database"}, "ground_state": {"method": "r²SCAN+rVV10", "program": "dft", "energy_above_hull_meV_per_atom": 75, "band_gap_eV": 3.01, "band_gap_with_spin_orbit_eV": 2.81, "magnetic_order": "none"}, "notes_on_the_results": {"notes": ["The remaining notes are on the crystal's structure and ground state.", "The crystal lies 75 meV per atom above another structure of this formula, a measured one (COD 1538744) in space group P6_3mc."]}, "run_times": {"this_property": ["HSE06 single point with band energies (12 atoms, 18 k-points, bands at 7 k-points): 15 s on 16 vCPUs (AMD EPYC).", "HSE06 single point (12 atoms, 12 k-points): 8 s on 16 vCPUs (AMD EPYC).", "HSE06+SOC single point (12 atoms, 12 k-points): 40 s on 16 vCPUs (AMD EPYC).", "Together these used 17 vCPU-minutes."]}}